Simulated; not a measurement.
{"formula": "LaAg3Au", "space_group": "I4mm", "property": "Bader charges", "method": {"name": "r²SCAN, with Bader's analysis of the density", "program": "our DFT code", "known_error": "In our tests on over 100 crystals, our DFT code's and VASP's mean charges of an element differed by 0.01 e in the median, and by about 0.3 e at most, in perchlorates, where our DFT code's match a calculation with all the electrons."}, "notes": ["Sites are numbered by element in the order of the structure's list, and are given only where an element's atoms differ by 0.05 e or more.", "A Bader charge is not an oxidation state: in a salt it's usually smaller, and in an alloy it also counts how the atoms share the space.", "Our own script averages the atoms' charges, and gives any maximum of the density on a bond between two like atoms of a non-metal or metalloid to those atoms.", "Electrons between the atoms, as in an electride, count as an atom's unless the density has a maximum there.", "The values leave out spin–orbit coupling."], "structure": {"cell": {"a": 4.11, "c": 13.173}, "sites": [["La", "2a", 0, 0, 0], ["Ag", "2a", 0, 0, 0.3837], ["Ag", "4b", 0, 0.5, 0.241], ["Au", "2a", 0, 0, 0.5928]], "relaxed_in": "r²SCAN", "starting_structure": "a calculated one from the Alexandria database"}, "values": {"mean_charges_e": {"La": 1.62, "Ag": -0.22, "Au": -0.96}, "charges_of_unlike_sites_e": {"Ag1": -0.47, "Ag2": -0.09}, "mean_basin_volumes_Å3": {"La": 23.0, "Ag": 21.1, "Au": 25.0}}, "ground_state": {"method": "r²SCAN", "program": "our DFT code", "energy_above_hull_meV_per_atom": 56, "magnetic_order": "none"}, "notes_on_the_results": {"notes": ["The remaining notes are on the crystal's structure and ground state.", "Another structure of this formula, one from Alexandria in space group P2_1/m, lies 39 meV per atom below the crystal."]}, "run_times": {"this_property": ["Our DFT code, r²SCAN single point with Bader charges (5 atoms, 800 k-points): 39 s on 4 vCPUs (Intel Xeon)."]}}